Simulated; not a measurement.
{"layers_of": "Cl", "formula": "Cl", "series": "Only the coverage changes.", "face": "NiSi(010)", "about": "Part of a network of reactions for the thermal atomic layer deposition of NiSi on itself. The slab was cut from the crystal at rev-vdW-DF2's lattice (a = 5.156, b = 3.364, c = 5.600 Å), and is 6.7 Å thick, with its lowest 40% of atoms held and Ni and Si outermost. In rev-vdW-DF2 its surface energy is 16% above that of the lowest face that was tried, (111), at chemical potentials midway between those of the film's equilibria with its two neighbouring solids. In rev-vdW-DF2's tests of this slab with Cl, CO and an adatom, a finer k-mesh than the energies' moved an energy of adsorption by up to 0.01 eV (0.9%), a wider cell (where the site was the same) by 0.05 eV (3.9%), and more held layers by 0.03 eV (2.3%), where the percentages are of those energies' mean size. Large adsorbates in the wide cell also shift the top atoms sideways, by up to 0.5 Å, which those tests don't cover. ", "method": "Plane-wave PAW DFT in our DFT code. rev-vdW-DF2 made the structures and vibrations, from starts that learned potentials proposed, and r²SCAN+rVV10, optB88-vdW and RPBE are single points on those structures. optB88-vdW is close kin to rev-vdW-DF2, so their agreement shows little. RPBE has no dispersion, so it binds large fragments too weakly, to the slab and to each other. A star marks what is adsorbed. Energies are electronic, with no zero-point energy unless they say so. PET-MAD ran with D3 dispersion. The slab is Ni40Si40, with its lowest 32 atoms held, in a cell of 1.16 nm² by 22.5 Å, with a dipole correction. Its k-mesh is 2×2 shifted for structures and 3×3 shifted for energies, which are extrapolated from a Gaussian smearing of 0.2 eV. Each energy had a search for lower electronic states. rev-vdW-DF2's also tested for a magnet, and the other methods have spin only where it found one. Each layer is the lowest that was found with every copy whole and touching the slab, and with no atom of the slab over about 1.8 Å from its site. It has to repeat with the cell, so an order that doesn't fit is missed. Copies may not come within bonding distance, of about 1.25 single bonds, except by metal, Si or B atoms, or as bare P. Nothing here tests a layer against breaking up, or against a compound of the film.", "known_errors": ["Against 9 binding energies of H, O and small molecules on Ru, Rh and Ir, derived from measurements, the mean absolute error was 0.33 eV (29% of the mean size) in rev-vdW-DF2, 0.49 (43%) in r²SCAN+rVV10, 0.33 (29%) in optB88-vdW and 0.29 (25%) in RPBE. In rev-vdW-DF2, all of them were too strong. RPBE's error is mostly that of NH₃ and two alkanes, which it binds too weakly or not at all. In rev-vdW-DF2, 7 differences between them of over 0.2 eV (0.61 on average) were 25% off, and 100% had the right sign. So rev-vdW-DF2 missed our pass mark (0.2 eV and 25%, with differences under 50% off and 85% right in sign). Trends between faces are barely tested. No measured case had a halogen, a precursor or a large ligand, or was on Mo or a compound.", "Against the 7 densest layers seen in vacuum on Ru and Rh, the mean absolute error was 0.10 of a layer (17% of the mean size) in rev-vdW-DF2, 0.14 (23%) in r²SCAN+rVV10, 0.10 (17%) in optB88-vdW and 0.08 (14%) in RPBE. Ours end where one more molecule binds by under 30 kT, partly at assumed temperatures, and Cl's and Br's were 56% and 31% too dense in rev-vdW-DF2, though slow sticking may limit the measured ones. Against 2 measured falls of binding with coverage on Ru, the mean absolute error was 0.18 eV (41% of the mean size) in rev-vdW-DF2, 0.15 (34%) in r²SCAN+rVV10, 0.18 (40%) in optB88-vdW and 0.07 (16%) in RPBE. So rev-vdW-DF2 met our pass mark (20% in the layers, and 0.2 eV and 50% in the falls). No measured case was of a large ligand, or on Mo or a compound.", "For 42 random fragments and faces, a search twice as long from another seed differed by 0.010 eV a copy on average over 216 counts (4% of their mean change with coverage), and 0.24 at worst, where no atom of the slab had moved by over 0.8 Å. Where one had, it was 0.037 eV a copy on average over 69 counts (11% of their mean change with coverage), and 0.23 at worst.", "In 54 random cases with no spin in the narrower cells, VASP's r²SCAN+rVV10 gave the changes in a copy's mean energy with coverage within 0.011 eV of this program's on average (2.4% of their mean size), and 0.05 eV at worst."], "search": "At each count the learned potential PET-MAD began 64 to 80 relaxations, of ordered and random arrangements and of changes to the lowest. Another learned potential also ranked the lowest, with short anneals. DFT relaxed up to 7 of each count, and a lower one may exist.", "reaction": "½ Cl2(g) → Cl*", "how_to_read": "A further copy's energy is the mean for those added since the row before. Structures have z from the clean slab's highest atom. Only the last listed copy vibrates, with everything else still, and it needn't be a typical one.", "clean_face_in_rev-vdW-DF2": {"sides_Å": [[11.2, 0.0], [-5.6, 10.31]], "repeats_of_its_smallest_cell": 4, "work_function_eV": 5.01, "highest_atoms_Å": "Si 0.46 4.22 -1.63; Si 6.07 4.22 -1.63; Si 0.46 9.38 -1.63; Si 6.07 9.37 -1.63; Si 2.33 1.64 -1.63; Si 7.93 1.64 -1.63; Si 2.33 6.80 -1.62; Si -3.27 6.80 -1.63; Ni 4.52 2.54 -1.64; Ni -1.08 2.54 -1.64; Ni 4.52 7.70 -1.64; Ni -1.08 7.70 -1.64; Ni 3.88 5.13 -1.64; Ni -1.72 5.12 -1.64; Ni 3.88 10.28 -1.64; Ni -1.72 10.28 -1.65; Si 5.20 0.91 -0.01; Si -0.39 0.91 -0.01; Si 5.21 6.07 -0.01; Si -0.39 6.07 -0.01; Si 3.19 3.49 0.00; Si 8.79 3.49 0.00; Si 3.19 8.65 0.00; Si -2.41 8.65 0.00; Ni 1.06 2.65 -0.09; Ni 6.66 2.65 -0.09; Ni 1.06 7.81 -0.09; Ni 6.66 7.81 -0.09; Ni 1.74 0.07 -0.09; Ni 7.34 0.07 -0.09; Ni 1.74 5.23 -0.09; Ni 7.34 5.23 -0.09"}, "layers": [{"copies": 1, "per_nm²": 0.9, "each_further_copy_eV": {"rev-vdW-DF2": -2.2, "r²SCAN+rVV10": -2.46, "optB88-vdW": -2.22, "RPBE": -1.88, "range": "0.58 eV, 26% of their mean size (0.26 eV without RPBE)", "signs": "agree"}, "in_rev-vdW-DF2": {"copies_by_their_bonds": {"Cl to 1 Si": 1}, "bonds_to_the_slab_Å": {"Cl–Si": "2.12"}, "mean_bader_charge_e": -0.74, "work_function_eV": 5.15, "largest_move_of_a_slab_atom_Å": 0.11, "the_last_copy's_wavenumbers_cm-1": "71 78 303", "structure_Å": "Cl 10.11 0.72 2.02"}}, {"copies": 4, "per_nm²": 3.5, "each_further_copy_eV": {"rev-vdW-DF2": -2.18, "r²SCAN+rVV10": -2.45, "optB88-vdW": -2.21, "RPBE": -1.85, "range": "0.60 eV, 28% of their mean size (0.27 eV without RPBE)", "signs": "agree"}, "mean_of_all_copies_eV": {"rev-vdW-DF2": -2.19, "r²SCAN+rVV10": -2.46, "optB88-vdW": -2.21, "RPBE": -1.86}, "in_rev-vdW-DF2": {"copies_by_their_bonds": {"Cl to 1 Si": 4}, "bonds_to_the_slab_Å": {"Cl–Si": "2.11 to 2.12"}, "to_the_nearest_other_copy_Å": "3.45 to 4.74", "mean_bader_charge_e": -0.72, "work_function_eV": 5.43, "largest_move_of_a_slab_atom_Å": 0.18, "the_last_copy's_wavenumbers_cm-1": "73 91 312", "structure_Å": "Cl 4.50 5.91 1.99; Cl -1.65 3.48 2.02; Cl -1.76 8.11 1.97; Cl 4.56 1.17 2.07"}}, {"copies": 6, "per_nm²": 5.2, "each_further_copy_eV": {"rev-vdW-DF2": -2.03, "r²SCAN+rVV10": -2.3, "optB88-vdW": -2.05, "RPBE": -1.61, "range": "0.69 eV, 35% of their mean size (0.27 eV without RPBE)", "signs": "agree"}, "mean_of_all_copies_eV": {"rev-vdW-DF2": -2.13, "r²SCAN+rVV10": -2.41, "optB88-vdW": -2.16, "RPBE": -1.77}, "in_rev-vdW-DF2": {"copies_by_their_bonds": {"Cl to 1 Si": 6}, "bonds_to_the_slab_Å": {"Cl–Si": "2.09 to 2.13"}, "to_the_nearest_other_copy_Å": "3.30 to 3.32", "mean_bader_charge_e": -0.71, "work_function_eV": 5.5, "largest_move_of_a_slab_atom_Å": 0.21, "the_last_copy's_wavenumbers_cm-1": "68 106 308", "structure_Å": "Cl 9.30 3.40 2.09; Cl 10.19 0.21 1.88; Cl -1.05 6.59 2.03; Cl 4.59 0.21 1.88; Cl 3.70 3.40 2.09; Cl 4.54 6.59 2.03"}}, {"copies": 8, "per_nm²": 6.9, "each_further_copy_eV": {"rev-vdW-DF2": -1.62, "r²SCAN+rVV10": -1.79, "optB88-vdW": -1.64, "RPBE": -1.13, "range": "0.66 eV, 43% of their mean size (0.17 eV without RPBE)", "signs": "agree"}, "mean_of_all_copies_eV": {"rev-vdW-DF2": -2.0, "r²SCAN+rVV10": -2.25, "optB88-vdW": -2.03, "RPBE": -1.61}, "in_rev-vdW-DF2": {"copies_by_their_bonds": {"Cl to 1 Si": 6, "Cl to 2 Si": 1, "Cl to 2 Ni": 1}, "bonds_to_the_slab_Å": {"Cl–Ni": "2.29 to 2.30", "Cl–Si": "2.08 to 2.40"}, "to_the_nearest_other_copy_Å": "3.21 to 3.39", "mean_bader_charge_e": -0.66, "work_function_eV": 5.54, "largest_move_of_a_slab_atom_Å": 0.23, "the_last_copy_is_bonded": "Cl to 2 Ni", "the_last_copy's_wavenumbers_cm-1": "121 157 248", "structure_Å": "Cl 8.89 3.55 2.16; Cl 4.25 10.79 1.90; Cl -0.13 5.91 2.11; Cl -2.23 8.35 2.12; Cl 4.08 3.96 1.99; Cl 4.10 7.41 1.65; Cl 5.18 0.79 2.12; Cl 1.85 1.43 1.78"}}, {"copies": 10, "per_nm²": 8.7, "each_further_copy_eV": {"rev-vdW-DF2": -1.33, "r²SCAN+rVV10": -1.47, "optB88-vdW": -1.34, "RPBE": -0.67, "range": "0.80 eV, 67% of their mean size (0.14 eV without RPBE)", "signs": "agree"}, "mean_of_all_copies_eV": {"rev-vdW-DF2": -1.87, "r²SCAN+rVV10": -2.1, "optB88-vdW": -1.89, "RPBE": -1.42}, "in_rev-vdW-DF2": {"copies_by_their_bonds": {"Cl to 1 Si": 6, "Cl to 2 Ni": 2, "Cl to 2 Si": 1, "Cl to 2 Ni and 1 Si": 1}, "bonds_to_the_slab_Å": {"Cl–Ni": "2.26 to 2.39", "Cl–Si": "2.07 to 2.71"}, "to_the_nearest_other_copy_Å": "3.14 to 3.25", "mean_bader_charge_e": -0.61, "work_function_eV": 5.66, "largest_move_of_a_slab_atom_Å": 0.25, "the_last_copy_is_bonded": "Cl to 1 Si", "the_last_copy's_wavenumbers_cm-1": "92 160 308", "structure_Å": "Cl 1.18 3.91 1.83; Cl 8.86 3.29 2.15; Cl -0.97 6.26 2.11; Cl 0.87 9.25 1.74; Cl 10.65 0.69 2.18; Cl -2.45 9.15 2.06; Cl 3.89 8.07 1.96; Cl 4.33 4.82 1.57; Cl 7.04 6.41 1.74; Cl 4.56 1.64 1.95"}}, {"copies": 12, "per_nm²": 10.4, "each_further_copy_eV": {"rev-vdW-DF2": -0.83, "r²SCAN+rVV10": -0.9, "optB88-vdW": -0.83, "RPBE": -0.07, "range": "0.83 eV, 126% of their mean size (0.07 eV without RPBE)", "signs": "agree"}, "mean_of_all_copies_eV": {"rev-vdW-DF2": -1.7, "r²SCAN+rVV10": -1.9, "optB88-vdW": -1.71, "RPBE": -1.2}, "in_rev-vdW-DF2": {"copies_by_their_bonds": {"Cl to 1 Ni and 1 Si": 4, "Cl to 1 Si": 4, "Cl to 2 Ni": 2, "Cl to 2 Si": 2}, "bonds_to_the_slab_Å": {"Cl–Ni": "2.22 to 2.31", "Cl–Si": "2.07 to 2.66"}, "to_the_nearest_other_copy_Å": "3.11 to 3.16", "mean_bader_charge_e": -0.59, "work_function_eV": 5.74, "largest_move_of_a_slab_atom_Å": 0.25, "the_last_copy_is_bonded": "Cl to 1 Ni and 1 Si", "the_last_copy's_wavenumbers_cm-1": "119 165 254", "structure_Å": "Cl 0.95 3.83 1.70; Cl 6.55 3.83 1.70; Cl 6.26 0.40 1.86; Cl 0.66 0.40 1.86; Cl -1.75 5.72 1.78; Cl 3.85 5.72 1.78; Cl 9.31 2.29 1.66; Cl 3.71 2.29 1.66; Cl 3.66 8.97 2.14; Cl -1.94 8.97 2.14; Cl 6.49 7.33 2.12; Cl 0.89 7.33 2.12"}}, {"copies": 13, "per_nm²": 11.3, "each_further_copy_eV": {"rev-vdW-DF2": -0.05, "r²SCAN+rVV10": -0.17, "optB88-vdW": -0.01, "RPBE": 0.76, "range": "0.93 eV, 376% of their mean size (0.16 eV without RPBE)", "signs": "differ, but only by RPBE's"}, "mean_of_all_copies_eV": {"rev-vdW-DF2": -1.57, "r²SCAN+rVV10": -1.77, "optB88-vdW": -1.58, "RPBE": -1.05}, "in_rev-vdW-DF2": {"copies_by_their_bonds": {"Cl to 1 Ni and 1 Si": 5, "Cl to 1 Si": 4, "Cl to 2 Ni": 1, "Cl to 2 Ni and 1 Si": 1, "Cl to 2 Si": 1, "Cl to 1 Ni": 1}, "bonds_to_the_slab_Å": {"Cl–Ni": "2.20 to 2.42", "Cl–Si": "2.05 to 2.72"}, "to_the_nearest_other_copy_Å": "3.00 to 3.10", "mean_bader_charge_e": -0.59, "work_function_eV": 5.73, "largest_move_of_a_slab_atom_Å": 0.43, "the_last_copy_is_bonded": "Cl to 1 Si", "the_last_copy's_wavenumbers_cm-1": "160 173 292", "structure_Å": "Cl 0.77 3.80 1.63; Cl -2.21 4.08 2.15; Cl 1.85 9.03 1.70; Cl -1.03 10.01 1.65; Cl 3.12 6.10 1.66; Cl 1.66 0.42 2.10; Cl 3.74 2.92 1.97; Cl 4.92 8.55 1.57; Cl 6.01 5.18 2.00; Cl 9.79 1.14 1.86; Cl 6.67 1.90 2.05; Cl -3.17 7.59 1.72; Cl -0.37 6.66 2.25"}}, {"copies": 14, "per_nm²": 12.1, "mean_of_all_copies_eV": {"rev-vdW-DF2": -1.37, "r²SCAN+rVV10": -1.55, "optB88-vdW": -1.39, "RPBE": -0.85}, "in_rev-vdW-DF2": {"copies_by_their_bonds": {"Cl to 1 Si": 5, "Cl to 1 Ni and 1 Si": 3, "Cl to 2 Ni": 2, "Cl to 1 Ni and 2 Si": 1, "Cl to 2 Ni and 1 Si": 1, "Cl to 2 Si": 1, "Cl to 1 Ni": 1}, "bonds_to_the_slab_Å": {"Cl–Ni": "2.19 to 2.43", "Cl–Si": "2.06 to 2.71"}, "to_the_nearest_other_copy_Å": "2.77 to 3.07", "mean_bader_charge_e": -0.59, "work_function_eV": 5.83, "largest_move_of_a_slab_atom_Å": 1.49, "the_last_copy_is_bonded": "Cl to 1 Si", "the_last_copy's_wavenumbers_cm-1": "158 170 316", "structure_Å": "Cl -2.08 5.69 1.16; Cl 1.58 6.75 1.92; Cl -0.55 0.76 2.11; Cl 3.34 4.68 3.28; Cl -0.86 8.27 1.43; Cl 5.54 3.36 1.72; Cl 4.73 0.62 2.30; Cl 6.26 6.14 2.42; Cl -3.80 9.10 1.66; Cl 4.23 8.06 1.63; Cl 7.67 -0.18 2.16; Cl 0.32 3.93 1.70; Cl 2.65 2.19 1.36; Cl 8.56 2.98 2.43"}}, {"copies": 16, "per_nm²": 13.9, "mean_of_all_copies_eV": {"rev-vdW-DF2": -1.09, "r²SCAN+rVV10": -1.21, "optB88-vdW": -1.09, "RPBE": -0.51}, "in_rev-vdW-DF2": {"copies_by_their_bonds": {"Cl to 2 Ni and 1 Si": 8, "Cl to 1 Si": 8}, "bonds_to_the_slab_Å": {"Cl–Ni": "2.23 to 2.27", "Cl–Si": "2.14 to 2.62"}, "to_the_nearest_other_copy_Å": "2.88", "mean_bader_charge_e": -0.53, "work_function_eV": 5.65, "largest_move_of_a_slab_atom_Å": 0.38, "the_last_copy_is_bonded": "Cl to 2 Ni and 1 Si", "the_last_copy's_wavenumbers_cm-1": "194 239 302", "structure_Å": "Cl 0.48 9.25 1.39; Cl 7.92 1.51 1.39; Cl 5.06 6.58 2.42; Cl -0.54 1.42 2.41; Cl -0.54 6.58 2.42; Cl 5.06 1.42 2.42; Cl 8.94 4.00 2.42; Cl 3.34 4.00 2.42; Cl -3.28 6.67 1.39; Cl -2.26 9.16 2.42; Cl 6.08 4.09 1.39; Cl 2.32 1.51 1.39; Cl 0.48 4.09 1.39; Cl 3.34 9.16 2.42; Cl -5.12 9.24 1.39; Cl 2.32 6.67 1.39"}}], "denser_layers": "With 17 copies PET-MAD's relaxations left no such layer: two copies came within bonding distance (19 starts); one of the slab's atoms left its site (8 starts); a copy rose out of contact with the slab (5 starts). DFT didn't try that count. So the last row is where the search ended, and a real layer may saturate before or after it.", "lower_structures": ["In rev-vdW-DF2, with 14 in the cell, a start in which one of the slab's atoms left its site ended 3.19 eV a cell lower, so that layer is at best metastable.", "In rev-vdW-DF2, with 16 in the cell, a start in which one of the slab's atoms left its site ended 4.41 eV a cell lower, so that layer is at best metastable."], "whether_the_methods_agree_on_further_copies": {"margin_eV": 0.05, "on_each_member's_sign": {"agree": 6, "disagree": 1}, "on_each_pair's_order": {"agree": 20, "disagree": 0, "too_close_to_tell": 1}}, "doubts": ["Some of these results are doubtful; see the notes after them."], "notes_on_the_results": {"doubts": ["With 14 in the cell, atoms of the slab move by up to 1.5 Å, which the listed structures don't show. So those energies include a lifting of atoms or a rebuilding of the face, which wasn't searched for itself. They can lie several eV a cell above the lowest, so no further copy's energy is listed between such a row and the next."]}, "run_times": ["a search for a fragment's layers with the learned potential PET-MAD (100 atoms): 4,113 s on 16 vCPUs (Intel Xeon).", "anneals by molecular dynamics, and relaxations with a learned potential, and not DFT, 9 runs (81 to 96 atoms): 104 to 136 s each on one shared H100.", "relaxations with a learned potential, and not DFT, 9 runs (81 to 96 atoms): 1 to 4 s each on one shared H100.", "rev-vdW-DF2 relaxation of a slab in our DFT code, 35 runs (80 to 96 atoms): 33 to 1,950 s each on 16 vCPUs (AMD EPYC, Intel Xeon).", "rev-vdW-DF2 single point on a slab in our DFT code, with a search for lower electronic states, 11 runs (80 to 96 atoms): 25 to 892 s each on 16 vCPUs (AMD EPYC, Intel Xeon).", "r²SCAN+rVV10 single point on a slab in our DFT code, with a search for lower electronic states, 10 runs (80 to 96 atoms): 125 to 430 s each on 16 vCPUs (AMD EPYC, Intel Xeon).", "optB88-vdW single point on a slab in our DFT code, with a search for lower electronic states, 10 runs (80 to 96 atoms): 39 to 268 s each on 16 vCPUs (AMD EPYC, Intel Xeon).", "RPBE single point on a slab in our DFT code, with a search for lower electronic states, 10 runs (80 to 96 atoms): 28 to 156 s each on 16 vCPUs (AMD EPYC, Intel Xeon).", "rev-vdW-DF2 force constants of an adsorbate by finite differences in our DFT code, 9 runs (81 to 96 atoms): 65 to 400 s each on 16 vCPUs (AMD EPYC, Intel Xeon)."]}